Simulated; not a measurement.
{"formula": "Ca2Ir5Si4", "space_group": "Fmmm", "property": "Bader charges", "method": {"name": "r²SCAN, with Bader's analysis of the density", "program": "our DFT code", "known_error": "In our tests on over 100 crystals, our DFT code's and VASP's mean charges of an element differed by 0.01 e in the median, and by about 0.3 e at most, in perchlorates, where our DFT code's match a calculation with all the electrons."}, "notes": ["Sites are numbered by element in the order of the structure's list, and are given only where an element's atoms differ by 0.05 e or more.", "A Bader charge is not an oxidation state: in a salt it's usually smaller, and in an alloy it also counts how the atoms share the space.", "Our own script averages the atoms' charges, and gives any maximum of the density on a bond between two like atoms of a non-metal or metalloid to those atoms.", "Electrons between the atoms, as in an electride, count as an atom's unless the density has a maximum there.", "The values leave out spin–orbit coupling."], "values": {"mean_charges_e": {"Ca": 1.47, "Ir": -1.55, "Si": 1.2}, "charges_of_unlike_sites_e": {"Ir1": -1.64, "Ir2": -1.2, "Ir3": -1.85}, "mean_basin_volumes_Å3": {"Ca": 13.3, "Ir": 23.8, "Si": 11.2}}, "structure": {"cell": {"a": 5.624, "b": 9.756, "c": 13.852}, "sites": [["Ca", "8i", 0, 0, 0.3762], ["Ir", "4a", 0, 0, 0], ["Ir", "8e", 0.25, 0.25, 0], ["Ir", "8f", 0.25, 0.25, 0.25], ["Si", "16m", 0, 0.1601, 0.1291]], "relaxed_in": "r²SCAN", "starting_structure": "a calculated one from the Alexandria database"}, "ground_state": {"method": "r²SCAN", "program": "our DFT code", "energy_above_hull_meV_per_atom": 96, "magnetic_order": "none"}, "run_times": {"this_property": ["Our DFT code, r²SCAN single point with Bader charges (11 atoms, 480 k-points): 2.0 min on 4 vCPUs (Intel Xeon)."]}}